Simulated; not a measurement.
{"material": "amorphous Si₃N₄", "defect": "interstitial Mg", "method": "These results are calculated by density functional theory, in the hybrid HSE06 unless a key names another functional. The film is modelled by 6 periodic cells, with no surface, which were chosen from 32 for a low energy, a wide gap and few dangling bonds. First learned NEP potentials quenched them from the melt at about 20 K/ps and a chosen density, with springs against gas molecules, and the learned PET-MAD-S 1.6 annealed those. r²SCAN then aged each by keeping whichever of over 100 local disturbances lowered it, and r²SCAN+rVV10 relaxed it to zero stress. Plain r²SCAN then relaxed its atoms once more. Each site is a random hollow of a cell. The film only relaxes about the defect, and isn't melted or annealed with it, so an impurity that was there during growth may be bonded otherwise. The search can move the defect by a bond or more, and to another place at each charge. Our plane-wave PAW DFT code relaxed each charge at fixed volume and spin, first in r²SCAN (500 eV) from distorted starts and from the neighbouring charges' structures, and then in HSE06 (450 eV) from the best of those, at Γ. Spin–orbit coupling and zero-point motion are left out. Charged cells have Kumagai and Oba's correction, and vertical levels that of Gake et al., both in our own code, with the film's dielectric constants from perturbation theory in r²SCAN, at Γ in one to three of its cells.", "known_error": "In our tests, mostly on vacancies, H and main-group guests in oxides and nitrides, a site's thermodynamic level in HSE06 moved by 0.05 eV in VASP at the same structures (root mean square), by 0.2 in a cell four times as large, and by 0.2 with 60% more starts, which moved a mean of six sites by 0.1. Most hardly moved, and a few by 1 eV or more. Those starts moved HSE06's vertical levels by 0.4 eV, and formation energies in both HSE06 and r²SCAN by 0.2, apart from two sites in Si₃N₄. Where we compared them, HSE06's gaps of such cells lay from about 1.5 eV under measured ones (SiO₂ and AlN) to about 1 over (Nb₂O₅), so whether a level near an edge is in a real film's gap isn't settled.", "check_against_measurements": "We found no measured level of an identified defect in an amorphous nitride. In HSE06, eleven vertical levels in amorphous oxides were 0.9 eV from measured absorption, photoemission and detrapping energies (root mean square), which misses our bar of 0.6, though an absorption also has the attraction that these leave out. The error in a change was 1.2 eV, against 2.1 for predicting none. HSE06's thermodynamic levels in two silicate glasses failed against redox potentials in melts: under 80% of pairs were in order, and changes were worse than predicting none. A melt compensates each charge and these cells don't, and the errors follow the defect's charge, by about 1 eV for each unit.", "definitions": "A level is the Fermi level at which two relaxed charges are equal in energy, whatever barrier lies between them. A vertical level keeps the atoms of its first charge, and has no attraction between electron and hole. Each method's edges are its own highest filled and lowest empty levels of the same cell with nothing added. They can be tail states, and they and the film's own traps can lie on the miscoordinated atoms that a fast quench leaves. U is the level at which a charge gains an electron less that at which it loses one. It is given only at sites where every carrier is on or beside the defect, and the spin on the Mg changes in both steps with no bond between anions made or broken, so its mean needn't be the difference of the mean levels. A carrier counts as spread if under about half of it lies in a sphere of 15 atoms' volume. So small a cell can't hold a shallow, hydrogen-like state. A state with no unpaired electron is spin-restricted. Each method has its own state of each charge, which is the lowest that it found, except that one with a spread carrier has to be 0.7 eV lower to count, and one with a carrier trapped elsewhere 0.5 eV. Charges that weren't tried can be lower, as the film itself can trap further carriers. A bond is any contact within 0.45 Å of the covalent radii's sum that no third atom bridges at over 80°. Formation energies have the Fermi level at the method's own valence edge, and exchange atoms with hcp Mg. They leave out what the glass itself gained, where undoing the defect shows a gain. If the Mg held all the change, its formal valence would be the charge. An atom's spin or share is that in its Voronoi cell.", "charges_tried": ["+2", "+1", "0"], "site": "6 of 6", "place_angstrom": [5.99, 9.99, 1.97], "the_host_cells_atoms_by_number_of_bonds_in_r2scan": {"N": {"2": 1, "3": 60, "4": 3}, "Si": {"4": 46, "5": 2}}, "structure_before_relaxing_made_from_the_r2scan_host": {"lattice_angstrom": [[10.866, -0.088, 0.295], [-0.088, 10.494, 0.04], [0.295, 0.04, 10.724]], "positions_angstrom": {"N1": [0.56, 8.47, 8.02], "N2": [6.77, 1.31, 4.65], "N3": [5.46, 4.02, 6.15], "N4": [11.08, 0.32, 6.67], "N5": [6.6, 5.44, 7.87], "N6": [0.58, 2.93, 6.94], "N7": [1.44, 10.17, 0.39], "N8": [7.88, 6.0, 10.3], "N9": [8.5, 2.17, 2.71], "N10": [9.16, 0.1, 4.57], "N11": [7.4, 5.54, 5.11], "N12": [8.8, 4.0, 6.97], "N13": [10.14, 1.67, 0.5], "N14": [2.56, 9.46, 6.2], "N15": [0.53, 8.18, 5.36], "N16": [10.78, 8.97, 2.85], "N17": [2.85, 3.93, 5.92], "N18": [7.27, 5.29, 2.46], "N19": [3.77, 9.6, 8.88], "N20": [6.74, 8.08, 8.52], "N21": [9.9, 2.83, 4.82], "N22": [2.49, 5.02, 10.79], "N23": [3.82, 8.86, 0.98], "N24": [2.73, 0.16, 2.77], "N25": [8.17, 10.1, 2.03], "N26": [4.64, 6.51, 2.17], "N27": [5.17, 9.72, 3.69], "N28": [9.37, 2.07, 8.68], "N29": [5.74, 4.02, 1.01], "N30": [5.74, 1.39, 2.04], "N31": [5.2, 10.49, 7.02], "N32": [3.22, 2.82, 1.86], "N33": [2.08, 2.42, 10.16], "N34": [2.97, 1.57, 7.5], "N35": [4.16, 4.04, 8.75], "N36": [0.48, 3.46, 2.01], "N37": [10.99, 0.88, 2.86], "N38": [0.36, 0.39, 8.91], "N39": [8.87, 3.8, 0.54], "N40": [10.94, 6.4, 10.22], "N41": [3.0, 8.14, 3.52], "N42": [2.31, 6.0, 8.01], "N43": [2.71, 6.46, 5.18], "N44": [4.73, 4.79, 3.91], "N45": [5.19, 7.09, 4.96], "N46": [8.89, 6.88, 6.83], "N47": [2.33, 7.55, 10.11], "N48": [9.02, 7.32, 1.6], "N49": [9.65, 6.61, 4.09], "N50": [7.03, 9.1, 5.88], "N51": [7.68, 1.71, 10.8], "N52": [6.64, 2.66, 8.36], "N53": [9.05, 9.47, 7.54], "N54": [0.88, 6.53, 1.98], "N55": [0.31, 5.39, 5.89], "N56": [9.08, 8.6, 9.98], "N57": [6.46, 8.27, 0.68], "N58": [6.57, 10.36, 9.38], "N59": [4.82, 1.87, 10.21], "N60": [4.96, 6.52, 9.99], "N61": [7.26, 7.85, 3.43], "N62": [4.25, 1.96, 4.33], "N63": [1.7, 2.18, 4.42], "N64": [8.2, 1.24, 6.52], "Si65": [0.89, 9.34, 6.56], "Si66": [2.95, 9.13, 10.43], "Si67": [10.32, 6.74, 5.67], "Si68": [1.88, 3.47, 0.88], "Si69": [6.73, 0.32, 6.06], "Si70": [2.07, 5.41, 6.33], "Si71": [3.76, 9.37, 2.68], "Si72": [5.75, 5.49, 5.22], "Si73": [10.85, 1.45, 8.01], "Si74": [4.27, 3.53, 5.05], "Si75": [6.41, 1.53, 9.67], "Si76": [9.79, 2.87, 1.7], "Si77": [5.62, 3.99, 7.84], "Si78": [1.17, 6.35, 0.41], "Si79": [3.48, 2.45, 9.13], "Si80": [1.11, 10.22, 2.11], "Si81": [9.62, 10.22, 3.07], "Si82": [3.46, 5.54, 9.41], "Si83": [9.39, 6.96, 10.65], "Si84": [1.24, 7.14, 8.8], "Si85": [5.44, 9.52, 8.44], "Si86": [6.53, 6.42, 9.26], "Si87": [8.01, 6.3, 3.68], "Si88": [8.48, 1.75, 4.43], "Si89": [5.54, 5.07, 2.37], "Si90": [2.92, 1.78, 3.28], "Si91": [7.44, 4.7, 0.83], "Si92": [7.69, 8.43, 1.91], "Si93": [6.12, 8.46, 4.52], "Si94": [4.84, 7.47, 0.77], "Si95": [11.19, 2.34, 3.77], "Si96": [7.95, 5.44, 6.74], "Si97": [9.18, 2.37, 10.31], "Si98": [10.43, 7.3, 2.68], "Si99": [4.79, 2.54, 1.08], "Si100": [10.35, 3.78, 6.24], "Si101": [3.87, 6.66, 3.83], "Si102": [8.17, 2.56, 7.61], "Si103": [7.41, 8.99, 9.97], "Si104": [7.93, 8.29, 7.11], "Si105": [7.45, 1.14, 1.7], "Si106": [10.16, 9.35, 8.9], "Si107": [2.25, 8.09, 5.03], "Si108": [3.48, 10.44, 7.3], "Si109": [5.49, 0.96, 3.66], "Si110": [2.04, 2.47, 6.17], "Si111": [0.99, 1.05, 10.33], "Si112": [9.46, 0.06, 6.2], "Mg113": [5.99, 9.99, 1.97]}}, "gap_in_hse06_ev": 3.91, "gap_in_r2scan_ev": 3.02, "levels": [{"charges": "+2/+1", "above_valence_edge_in_hse06_ev": 2.22, "below_conduction_edge_in_hse06_ev": 1.69, "above_valence_edge_in_r2scan_ev": 1.5, "notes_on_hse06": ["Here a carrier lies mainly on the film's atoms beyond the defect's first neighbours at charge +1, in a trap that the film has anyway or that the defect made."]}, {"charges": "+1/0", "above_valence_edge_in_hse06_ev": 2.33, "below_conduction_edge_in_hse06_ev": 1.58, "above_valence_edge_in_r2scan_ev": 1.77, "notes_on_hse06": ["Here a carrier lies mainly on the film's atoms beyond the defect's first neighbours at charge +1 and 0, in a trap that the film has anyway or that the defect made."]}], "states_in_hse06": [{"charge": "+2", "unpaired_electrons": 0, "lowest_of_the_charges_tried_at_fermi_levels": "below 2.22 eV", "formation_energy_in_r2scan_ev": -1.56, "correction_included_in_hse06_ev": 1.14, "bonds_of_the_added_Mg": "N at 2.00, N at 2.11, N at 2.15, N at 2.25, N at 2.37 Å", "unpaired_electrons_tried_in_either_method": [0], "starts": {"HSE06": 1, "r²SCAN": 7}, "largest_force_ev_per_angstrom": 0.022, "relaxed_positions_of_atoms_that_moved_over_0.15_angstrom": {"Mg113": [5.06, 10.35, 0.57]}}, {"charge": "+1", "unpaired_electrons": 1, "carriers": "some trapped elsewhere in the film", "lowest_of_the_charges_tried_at_fermi_levels": "above 2.22 eV and below 2.33 eV", "formation_energy_in_r2scan_ev": -0.06, "correction_included_in_hse06_ev": 0.43, "bonds_of_the_added_Mg": "N at 2.00, N at 2.14, N at 2.14, N at 2.27, N at 2.35 Å", "atoms_with_most_spin": [{"atom": "Si85", "spin": 0.55, "from_the_added_atom_angstrom": 3.0, "bonds": "N at 1.79, N at 1.80, N at 1.81 Å"}, {"atom": "N20", "spin": 0.14, "from_the_added_atom_angstrom": 4.0, "bonds": "Si at 1.73, Si at 1.73, Si at 1.75 Å"}, {"atom": "N19", "spin": 0.11, "from_the_added_atom_angstrom": 2.9, "bonds": "Si at 1.77, Si at 1.80, Si at 1.80 Å"}], "unpaired_electrons_tried_in_either_method": [1], "starts": {"HSE06": 2, "r²SCAN": 13}, "largest_force_ev_per_angstrom": 0.016, "relaxed_positions_of_atoms_that_moved_over_0.15_angstrom": {"N19": [3.62, 9.83, 8.96], "N20": [7.02, 7.92, 8.57], "N58": [6.45, 10.28, 9.4], "Si85": [5.26, 9.41, 8.36], "Mg113": [5.09, 10.32, 0.53]}}, {"charge": "0", "unpaired_electrons": 0, "carriers": "some trapped elsewhere in the film", "lowest_of_the_charges_tried_at_fermi_levels": "above 2.33 eV", "formation_energy_in_r2scan_ev": 1.72, "bonds_of_the_added_Mg": "N at 1.99, N at 2.12, N at 2.18, N at 2.24, N at 2.36 Å", "trapped_pairs": [{"what": "a pair of electrons", "mainly_on": [{"atom": "Si85", "share": 0.48, "from_the_added_atom_angstrom": 3.1, "bonds": "N at 1.90, N at 1.91, N at 1.97 Å"}, {"atom": "N19", "share": 0.11, "from_the_added_atom_angstrom": 2.9, "bonds": "Si at 1.75, Si at 1.78, Si at 1.90 Å"}, {"atom": "N20", "share": 0.11, "from_the_added_atom_angstrom": 4.0, "bonds": "Si at 1.70, Si at 1.70, Si at 1.71 Å"}]}], "other_minima": [{"uncorrected_energy_over_this_in_hse06_ev": 0.53, "unpaired_electrons": 2}], "unpaired_electrons_tried_in_either_method": [0, 2], "starts": {"HSE06": 2, "r²SCAN": 20}, "largest_force_ev_per_angstrom": 0.015, "relaxed_positions_of_atoms_that_moved_over_0.15_angstrom": {"N19": [3.52, 9.98, 8.99], "N20": [7.19, 7.82, 8.61], "N30": [5.72, 1.26, 1.95], "N31": [5.1, 10.67, 7.04], "N56": [9.16, 8.69, 10.12], "N58": [6.43, 10.25, 9.37], "Si66": [2.81, 9.19, 10.38], "Si75": [6.46, 1.48, 9.53], "Si85": [5.13, 9.23, 8.31], "Si108": [3.4, 10.57, 7.32], "Mg113": [5.07, 10.31, 0.47]}}]}